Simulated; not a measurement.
{"molecule": "HfF(NMe2)3", "what": "How tris(dimethylamido)fluorohafnium ionises, takes up an electron and breaks into ions, in the gas", "formula": "C6H18FHfN3", "ligands": {"NMe2": "dimethylamido"}, "about": "Each species is calculated as one molecule in vacuum, in its lowest form found. Molecules are chosen to fill series, and some have never been made.", "series": ["The ions of Hf(NMe2)3X, in the gas", "The ions of HfFX3, in the gas", "The ions of HfF₄₋ₙ(NMe2)ₙ, in the gas", "The ions of HfF(NMe2)ₙ, in the gas", "Ions by the loss of X from Hf(NMe2)3X, in the gas", "Ions by the loss of F from HfFX3, in the gas", "Ions by the loss of F from HfF₄₋ₙ(NMe2)ₙ, in the gas", "Ions by the loss of F from HfF(NMe2)ₙ, in the gas", "Ions by the loss of NMe2 from Hf(NMe2)3X, in the gas", "Ions by the loss of X from HfFX3, in the gas", "Ions by the loss of NMe2 from HfF₄₋ₙ(NMe2)ₙ, in the gas", "Ions by the loss of NMe2 from HfF(NMe2)ₙ, in the gas"], "method": {"program": "PySCF 2.15.1, with density fitting. Our own code converges most of its orbitals, by direct minimisation, moves the atoms, and does some of its sums in a faster order.", "structures": "Relaxed in ωB97X-D3(BJ) and def2-TZVP (def2-SVP on C and H past 12 atoms), with core potentials beyond Kr, and with diffuse s and p functions for an anion. Differences of its forces gave the harmonic vibrations. Hirshfeld's charges and spins rest on spherical, spin-restricted Hartree–Fock atoms in their ground configurations, with fractional fillings.", "search": "A neutral's shapes, conformers and spins were searched with the learned potential OrbMol-v2, and then with DFT. Each ion was relaxed in its likely spins, first in def2-SVP, from the neutral's structure, from forms that the potential proposed and, with up to 8 atoms, from stretched and bent ones. NMe2⁺ also started with a hydrogen moved on to the radical's N, O or S. An ion is given in the lowest form that any start reached, even if its bonds changed. Other isomers weren't searched for, and may lie lower.", "energies": "Differences of single points on those structures, with all electrons and scalar relativity (X2C), in x2c-TZVPPall with diffuse s, p and d functions (on H, x2c-TZVPall with a diffuse s). Each electronic state is the lowest found in ωB97X-D3(BJ), and the other methods start from it. Open shells are unrestricted, and so is a singlet where that was found to lower it. The main method is ωB97M-V, whose VV10 term is added after convergence, and B2GP-PLYP is a double hybrid. Each species has the spin that is lowest in ωB97M-V, unless all three other functionals put another lower. PBE0, and r²SCAN more so, tend to spread a hole or an extra electron too widely, which makes such ions too stable. An anion counts only if it holds its electron, in ωB97M-V and at its own structure, since the energy of one that doesn't depends on the basis.", "shared_terms": "Every method's value includes the same spin–orbit shift, from two-component X2C with Boettger's screening, in a split-valence basis, with 30% exact and 70% non-collinear Slater exchange, whose spin part is scaled where a transition metal's spin would otherwise change. In tests that scaling itself lowered a state by up to 0.14 eV (2% of an ionisation energy), and which states had it isn't recorded. The shift can also miss much of a degenerate level's lowering, which matters most in small radicals of heavy metals. Adiabatic values and thresholds are for 0 K, with the same unscaled zero-point energies. Vertical ones have none. An affinity is positive where the anion lies below the neutral.", "neutrals_whose_search_was_refined_in_PBE0-D3(BJ)_in_dft": ["HfF(NMe2)3", "Hf(NMe2)3", "HfF(NMe2)2", "NMe2"]}, "checks_against_measurements": ["On 24 measured vertical ionisation energies of transition metals' compounds (d⁰ and d¹⁰ halides and oxides, metallocenes and two carbonyls), ωB97M-V is off by a mean of 0.22 eV (2.3%), which passes the limit of 5% that was set beforehand, as do its trends. It had no case like this one, so this counts as unchecked.", "On 23 measured adiabatic ionisation energies of transition metals' compounds (small oxides, carbonyls, Cp compounds and three monofluorides), ωB97M-V is off by a mean of 0.22 eV (2.9%), which passes the limit of 5% that was set beforehand, as do its trends. It had no case like this one, so this counts as unchecked.", "On 36 measured adiabatic electron affinities of transition metals' compounds (mostly oxides and carbonyls, with only two halides), ωB97M-V is off by a mean of 0.20 eV (9.8%), which passes the limit of 12% that was set beforehand, as do its trends. It had no case like this one, so this counts as unchecked.", "On 14 measured vertical detachment energies (two thirds of them of metal halides' closed-shell anions), ωB97M-V is off by a mean of 0.13 eV (2.7%), but that is too few to judge. It gave no value for 1 more. Its mean signed error is -2.0%, and its largest is 0.22 eV. Its differences between related molecules are 17% off, and 5 of the 5 that are clearly not zero have the right sign. The other methods' mean errors are PBE0-D3(BJ) 11.1% on 14, r²SCAN-D4 15.0% on 14, B2GP-PLYP-D3(BJ) 5.4% on 14, CCSD(T) 1.2% on 14.", "On 16 measured thresholds of dissociative ionisation (of halomethanes, three hydrides and three carbonyls), ωB97M-V is off by a mean of 0.25 eV (2.1%), which passes the limit of 3% that was set beforehand, as do its trends. It had no case like this one, so this counts as unchecked.", "Vertical affinities and the other thresholds have no check of their own."], "check_of_the_search": "120 of these molecules, of up to 25 atoms, were drawn at random and calculated again from other starts, with twice the search. Of 63 main-group ones, 59 kept their ionisation energies and adiabatic affinity within 0.05 eV (about 0.5% of an ionisation energy), and in 1 a value changed by over 0.2 eV or only one search found the ion. Of 57 with a transition metal, 54 kept their ionisation energies and adiabatic affinity within 0.05 eV (about 0.5% of an ionisation energy), and in none a value changed by over 0.2 eV or only one search found the ion.", "check_in_a_second_code": "Psi4 1.11 repeated ωB97M-V's single points for 56 small molecules drawn at random, from its own first guess and with no search for the electronic state. Of 99 adiabatic ionisation energies and affinities, 88 agree within 0.02 eV (about 0.2% of an ionisation energy, or 1% of an affinity), and 9 differ by over 0.1 eV. In 8 of those Psi4's total energies are the higher, as they would be if it stopped in a higher state. The median difference is 0.3 meV. ", "ionisation": {"vertical_ionisation_energy": {"eV": {"ωB97M-V": 8.1, "PBE0-D3(BJ)": 7.65, "r²SCAN-D4": 7.32, "B2GP-PLYP-D3(BJ)": 8.08}, "agreement": "They agree on its sign, and span 0.78 eV (10% of ωB97M-V's).", "of_which_eV": {"spin–orbit": -0.01}}, "adiabatic_ionisation_energy": {"eV": {"ωB97M-V": 7.33, "PBE0-D3(BJ)": 7.07, "r²SCAN-D4": 6.92, "B2GP-PLYP-D3(BJ)": 7.27}, "agreement": "They agree on its sign, and span 0.41 eV (6% of ωB97M-V's).", "of_which_eV": {"zero-point": -0.01, "spin–orbit": 0.01}}, "the_ion's_relaxation_from_the_neutral's_structure_in_ωB97M-V_eV": -0.77, "the_orbital_that_is_emptied_in_ωB97M-V": {"percent_on": {"N 2p": 69, "H 1s": 18, "Hf 5d": 7}, "rms_radius_Å": 1.6, "without_that_electron_it_is_a": "doublet"}}, "attachment": {"adiabatic_electron_affinity": {"eV": {"ωB97M-V": -0.59, "PBE0-D3(BJ)": -0.56, "r²SCAN-D4": -0.5, "B2GP-PLYP-D3(BJ)": -0.62}, "agreement": "They agree on its sign, and span 0.12 eV (20% of ωB97M-V's).", "of_which_eV": {"zero-point": 0.05, "spin–orbit": -0.03}}, "anion's_vertical_detachment_energy": {"eV": {"ωB97M-V": 0.67, "PBE0-D3(BJ)": 0.72, "r²SCAN-D4": 0.76, "B2GP-PLYP-D3(BJ)": 0.62}, "agreement": "They agree on its sign, and span 0.14 eV (21% of ωB97M-V's).", "of_which_eV": {"spin–orbit": 0.0}}, "the_extra_electron's_orbital_in_the_relaxed_anion_in_ωB97M-V": {"percent_on": {"Hf 5d": 44, "Hf 6s": 30, "N 2p": 5, "beyond the free atoms' filled and partly filled shells": 14}, "rms_radius_Å": 2.2, "without_that_electron_it_is_a": "singlet"}, "notes": ["At the neutral's structure, HfF(NMe2)3⁻ isn't bound in these calculations, so no vertical affinity is given.", "In ωB97M-V the anion lies above the neutral and a free electron, so it's at best metastable."]}, "breaking": {"a_threshold_is": "The least energy that an electron has to bring, for two parts at rest in their lowest forms. An ion can appear later than that, since no barrier or rate of breaking is calculated, and attachment happens only at the molecule's resonances, which aren't calculated either. A negative threshold means that the step gives out energy. To break a bond into neutrals or an ion pair, an electron usually has to excite the molecule first, which can take several eV more than the energy given. Only the breaks that are listed were calculated, and another, such as one within a ligand or the loss of H2 or HX, may need less.", "breaks": [{"parts": [{"species": "Hf(NMe2)3", "name": "tris(dimethylamido)hafnium", "spins": {"Hf(NMe2)3": "doublet", "Hf(NMe2)3⁺": "singlet", "Hf(NMe2)3⁻": "singlet"}, "in_ωB97M-V_eV": {"adiabatic ionisation energy": 5.23, "adiabatic electron affinity": 0.11}}, {"species": "F", "name": "fluorine atom", "spins": {"F": "doublet", "F⁺": "triplet", "F⁻": "singlet"}, "in_ωB97M-V_eV": {"adiabatic ionisation energy": 17.43, "adiabatic electron affinity": 3.34}}], "thresholds": [{"bond dissociation energy at 0 K": "HfF(NMe2)3 → Hf(NMe2)3 + F", "eV": {"ωB97M-V": 7.14, "PBE0-D3(BJ)": 6.91, "r²SCAN-D4": 7.04, "B2GP-PLYP-D3(BJ)": 7.1}, "agreement": "They agree on its sign, and span 0.23 eV (3% of ωB97M-V's).", "of_which_eV": {"zero-point": -0.05, "spin–orbit": 0.02}}, {"dissociative ionisation": "e⁻ + HfF(NMe2)3 → Hf(NMe2)3⁺ + F + 2 e⁻", "eV": {"ωB97M-V": 12.37, "PBE0-D3(BJ)": 12.15, "r²SCAN-D4": 12.29, "B2GP-PLYP-D3(BJ)": 12.27}, "agreement": "They agree on its sign, and span 0.22 eV (2% of ωB97M-V's).", "of_which_eV": {"zero-point": 0.02, "spin–orbit": -0.01}, "dissociation_energy_of_HfF(NMe2)3⁺_into_these_in_ωB97M-V_eV": 5.04}, {"dissociative ionisation": "e⁻ + HfF(NMe2)3 → Hf(NMe2)3 + F⁺ + 2 e⁻", "eV": {"ωB97M-V": 24.57, "PBE0-D3(BJ)": 24.34, "r²SCAN-D4": 24.57, "B2GP-PLYP-D3(BJ)": 24.47}, "agreement": "They agree on its sign, and span 0.23 eV (1% of ωB97M-V's).", "of_which_eV": {"zero-point": -0.05, "spin–orbit": 0.03}, "dissociation_energy_of_HfF(NMe2)3⁺_into_these_in_ωB97M-V_eV": 17.24}, {"dissociative attachment": "e⁻ + HfF(NMe2)3 → Hf(NMe2)3⁻ + F", "eV": {"ωB97M-V": 7.03, "PBE0-D3(BJ)": 6.81, "r²SCAN-D4": 6.96, "B2GP-PLYP-D3(BJ)": 6.89}, "agreement": "They agree on its sign, and span 0.22 eV (3% of ωB97M-V's).", "of_which_eV": {"zero-point": -0.15, "spin–orbit": 0.04}, "dissociation_energy_of_HfF(NMe2)3⁻_into_these_in_ωB97M-V_eV": 6.44}, {"dissociative attachment": "e⁻ + HfF(NMe2)3 → Hf(NMe2)3 + F⁻", "eV": {"ωB97M-V": 3.81, "PBE0-D3(BJ)": 3.69, "r²SCAN-D4": 3.76, "B2GP-PLYP-D3(BJ)": 3.75}, "agreement": "They agree on its sign, and span 0.12 eV (3% of ωB97M-V's).", "of_which_eV": {"zero-point": -0.05, "spin–orbit": 0.03}, "dissociation_energy_of_HfF(NMe2)3⁻_into_these_in_ωB97M-V_eV": 3.22}, {"ion pair": "e⁻ + HfF(NMe2)3 → Hf(NMe2)3⁺ + F⁻ + e⁻", "eV": {"ωB97M-V": 9.04, "PBE0-D3(BJ)": 8.93, "r²SCAN-D4": 9.0, "B2GP-PLYP-D3(BJ)": 8.92}, "agreement": "They agree on its sign, and span 0.12 eV (1% of ωB97M-V's).", "of_which_eV": {"zero-point": 0.02, "spin–orbit": 0.0}}]}, {"parts": [{"species": "HfF(NMe2)2", "name": "bis(dimethylamido)fluorohafnium", "spins": {"HfF(NMe2)2": "doublet", "HfF(NMe2)2⁺": "singlet", "HfF(NMe2)2⁻": "singlet"}, "in_ωB97M-V_eV": {"adiabatic ionisation energy": 5.96, "adiabatic electron affinity": 0.37}}, {"species": "NMe2", "name": "dimethylaminyl radical", "spins": {"NMe2": "doublet", "NMe2⁺": "singlet", "NMe2⁻": "singlet"}, "in_ωB97M-V_eV": {"adiabatic ionisation energy, to NMe2⁺ (rearranged)": 5.76, "adiabatic electron affinity": 0.47}, "notes": ["NMe2⁺ has 1 stretched or broken C–H bond (1.97 Å) and 1 new N–H contact at a bonding distance (1.02 Å).", "In the search's def2-SVP, the lowest form with the neutral's bonds is a triplet 3.2 eV higher, which may not be a minimum."]}], "thresholds": [{"bond dissociation energy at 0 K": "HfF(NMe2)3 → HfF(NMe2)2 + NMe2", "eV": {"ωB97M-V": 4.12, "PBE0-D3(BJ)": 3.92, "r²SCAN-D4": 3.83, "B2GP-PLYP-D3(BJ)": 4.17}, "agreement": "They agree on its sign, and span 0.34 eV (8% of ωB97M-V's).", "of_which_eV": {"zero-point": -0.11, "spin–orbit": 0.06}}, {"dissociative ionisation": "e⁻ + HfF(NMe2)3 → HfF(NMe2)2⁺ + NMe2 + 2 e⁻", "eV": {"ωB97M-V": 10.08, "PBE0-D3(BJ)": 9.9, "r²SCAN-D4": 9.85, "B2GP-PLYP-D3(BJ)": 10.09}, "agreement": "They agree on its sign, and span 0.24 eV (2% of ωB97M-V's).", "of_which_eV": {"zero-point": -0.06, "spin–orbit": 0.03}, "dissociation_energy_of_HfF(NMe2)3⁺_into_these_in_ωB97M-V_eV": 2.74}, {"dissociative ionisation": "e⁻ + HfF(NMe2)3 → HfF(NMe2)2 + NMe2⁺ (rearranged) + 2 e⁻", "eV": {"ωB97M-V": 9.88, "PBE0-D3(BJ)": 9.8, "r²SCAN-D4": 9.82, "B2GP-PLYP-D3(BJ)": 9.9}, "agreement": "They agree on its sign, and span 0.10 eV (1% of ωB97M-V's).", "of_which_eV": {"zero-point": 0.03, "spin–orbit": 0.06}, "dissociation_energy_of_HfF(NMe2)3⁺_into_these_in_ωB97M-V_eV": 2.54}, {"dissociative attachment": "e⁻ + HfF(NMe2)3 → HfF(NMe2)2⁻ + NMe2", "eV": {"ωB97M-V": 3.75, "PBE0-D3(BJ)": 3.62, "r²SCAN-D4": 3.59, "B2GP-PLYP-D3(BJ)": 3.77}, "agreement": "They agree on its sign, and span 0.18 eV (5% of ωB97M-V's).", "of_which_eV": {"zero-point": -0.18, "spin–orbit": 0.06}, "dissociation_energy_of_HfF(NMe2)3⁻_into_these_in_ωB97M-V_eV": 3.16}, {"dissociative attachment": "e⁻ + HfF(NMe2)3 → HfF(NMe2)2 + NMe2⁻", "eV": {"ωB97M-V": 3.65, "PBE0-D3(BJ)": 3.52, "r²SCAN-D4": 3.43, "B2GP-PLYP-D3(BJ)": 3.71}, "agreement": "They agree on its sign, and span 0.28 eV (8% of ωB97M-V's).", "of_which_eV": {"zero-point": -0.19, "spin–orbit": 0.06}, "dissociation_energy_of_HfF(NMe2)3⁻_into_these_in_ωB97M-V_eV": 3.07}, {"ion pair": "e⁻ + HfF(NMe2)3 → HfF(NMe2)2⁻ + NMe2⁺ (rearranged) + e⁻", "eV": {"ωB97M-V": 9.51, "PBE0-D3(BJ)": 9.51, "r²SCAN-D4": 9.58, "B2GP-PLYP-D3(BJ)": 9.5}, "agreement": "They agree on its sign, and span 0.08 eV (1% of ωB97M-V's).", "of_which_eV": {"zero-point": -0.03, "spin–orbit": 0.06}}]}], "notes": ["In ωB97M-V the lowest dissociative ionisation here is e⁻ + HfF(NMe2)3 → HfF(NMe2)2 + NMe2⁺ (rearranged) + 2 e⁻, at 9.88 eV. It's the lowest in the other methods too.", "Of the thresholds given, the lowest whose ion keeps its own bonds is e⁻ + HfF(NMe2)3 → HfF(NMe2)2⁺ + NMe2 + 2 e⁻, at 10.08 eV.", "In ωB97M-V the lowest dissociative attachment here is e⁻ + HfF(NMe2)3 → HfF(NMe2)2 + NMe2⁻, at 3.65 eV. It's the lowest in the other methods too."]}, "structures": [{"species": "HfF(NMe2)3", "spin": "singlet", "in_ωB97X-D3(BJ)": {"parts": [{"part": "Hf", "count": 1, "Hirshfeld_charge_e": 0.73}, {"part": "F", "count": 1, "distances_Å": {"Hf–F": 1.956}, "Hirshfeld_charge_e": -0.32}, {"part": "NMe2", "count": 3, "distances_Å": {"Hf–N": 2.03}, "Hirshfeld_charge_e": -0.14}], "angles_degrees": {"F–Hf–N": [110, 111], "N–Hf–N": [108]}, "zero_point_energy_eV": 6.73, "atoms_Å": "Hf 0.000 0.000 0.000; F -1.305 0.852 -1.182; C 0.395 -3.173 -0.056; N -0.391 -1.984 0.184; C -1.758 -2.262 0.586; H 0.480 -3.799 0.855; H 1.414 -2.898 -0.369; H -0.047 -3.807 -0.850; H -2.312 -2.842 -0.177; H -1.806 -2.822 1.541; H -2.319 -1.319 0.740; C 0.079 2.281 1.834; N -0.053 0.835 1.850; C -0.241 0.286 3.174; H -0.814 2.789 2.246; H 0.961 2.625 2.409; H 0.209 2.649 0.798; H -0.345 -0.809 3.120; H -1.149 0.691 3.664; H 0.618 0.510 3.838; C 3.100 0.761 -0.200; N 1.877 0.215 -0.743; C 1.997 -0.220 -2.124; H 3.918 0.014 -0.200; H 3.455 1.636 -0.779; H 2.941 1.084 0.841; H 2.287 0.606 -2.801; H 2.741 -1.033 -2.241; H 1.031 -0.615 -2.494"}}, {"species": "HfF(NMe2)3⁺", "spin": "doublet", "⟨S²⟩_in_ωB97M-V": 0.76, "starts_relaxed": {"by the learned potential": 32, "by DFT": 3}, "in_ωB97X-D3(BJ)": {"parts": [{"part": "Hf", "count": 1, "Hirshfeld_charge_e": 0.84, "Hirshfeld_spin": -0.03}, {"part": "F", "count": 1, "distances_Å": {"Hf–F": 1.917}, "Hirshfeld_charge_e": -0.27, "Hirshfeld_spin": 0.0}, {"part": "NMe2", "count": 2, "distances_Å": {"Hf–N": 1.996}, "Hirshfeld_charge_e": 0.01, "Hirshfeld_spin": 0.07}, {"part": "NMe2", "count": 1, "distances_Å": {"Hf–N": 2.211}, "Hirshfeld_charge_e": 0.42, "Hirshfeld_spin": 0.89}], "angles_degrees": {"F–Hf–N": [103, 116], "N–Hf–N": [100, 117]}, "zero_point_energy_eV": 6.723, "atoms_Å": "Hf 0.000 0.000 0.000; F 1.302 1.405 -0.092; C 0.618 -0.764 -2.793; N -0.123 -1.184 -1.603; C -0.811 -2.454 -1.777; H 1.388 -1.506 -3.067; H -0.058 -0.633 -3.656; H 1.132 0.198 -2.616; H -1.537 -2.400 -2.607; H -0.099 -3.267 -2.000; H -1.360 -2.732 -0.863; C -2.020 2.499 -0.370; N -1.925 1.073 -0.177; C -3.178 0.365 -0.109; H -2.529 2.709 -1.329; H -1.026 2.965 -0.373; H -2.639 2.946 0.429; H -3.759 0.723 0.760; H -3.778 0.568 -1.014; H -3.016 -0.717 -0.011; C 0.399 -0.168 2.898; N -0.239 -0.870 1.781; C -0.893 -2.105 2.185; H 1.173 -0.794 3.374; H -0.341 0.113 3.667; H 0.892 0.758 2.550; H -1.681 -1.908 2.934; H -0.171 -2.812 2.628; H -1.360 -2.602 1.320"}}, {"species": "HfF(NMe2)3⁻", "spin": "doublet", "⟨S²⟩_in_ωB97M-V": 0.75, "starts_relaxed": {"by the learned potential": 32, "by DFT": 3}, "in_ωB97X-D3(BJ)": {"parts": [{"part": "Hf", "count": 1, "Hirshfeld_charge_e": 0.42, "Hirshfeld_spin": 0.81}, {"part": "F", "count": 1, "distances_Å": {"Hf–F": 2.01}, "Hirshfeld_charge_e": -0.35, "Hirshfeld_spin": 0.03}, {"part": "NMe2", "count": 1, "distances_Å": {"Hf–N": 2.134}, "Hirshfeld_charge_e": -0.4, "Hirshfeld_spin": 0.08}, {"part": "NMe2", "count": 2, "distances_Å": {"Hf–N": 2.097}, "Hirshfeld_charge_e": -0.34, "Hirshfeld_spin": 0.04}], "angles_degrees": {"F–Hf–N": [93, 168], "N–Hf–N": [93, 123]}, "zero_point_energy_eV": 6.676, "atoms_Å": "Hf 0.000 0.000 0.000; F -0.110 1.784 -0.919; C -1.231 -2.450 1.601; N -0.212 -2.013 0.677; C 0.419 -3.153 0.058; H -1.996 -3.094 1.111; H -1.760 -1.588 2.037; H -0.809 -3.049 2.443; H 0.948 -3.797 0.800; H -0.314 -3.810 -0.462; H 1.158 -2.831 -0.692; C -0.084 0.299 3.134; N -0.549 0.791 1.862; C -1.268 2.037 2.000; H 0.582 1.027 3.649; H -0.921 0.084 3.837; H 0.482 -0.637 3.000; H -1.578 2.416 1.014; H -0.646 2.829 2.478; H -2.181 1.927 2.627; C 2.978 -0.994 0.229; N 1.997 -0.297 -0.564; C 2.600 0.375 -1.692; H 3.502 -1.790 -0.347; H 3.769 -0.311 0.616; H 2.499 -1.477 1.097; H 3.380 1.106 -1.377; H 3.093 -0.337 -2.390; H 1.840 0.934 -2.261"}}], "run_times": ["ωB97X-D3(BJ) relaxations of a neutral species, with its vibrations, and its single points in four functionals and with spin–orbit coupling, and its ions at that structure, its Hartree–Fock orbitals and its dipole in small fields, in PySCF, 2 runs (28 to 29 atoms): 1,956 to 3,734 s each on 16 vCPUs (AMD EPYC).", "search over the ions' shapes, conformers and spins, with the learned potential OrbMol-v2, 4 runs (9 to 29 atoms): 78 to 483 s each on 4 vCPUs (AMD EPYC, Intel Xeon).", "ωB97X-D3(BJ) relaxations of a cation, with its vibrations, and its single points in four functionals and with spin–orbit coupling, in PySCF, 2 runs (28 to 29 atoms): 1,725 to 4,401 s each on 16 vCPUs (AMD EPYC).", "ωB97X-D3(BJ) relaxations of an anion, with its vibrations, and its single points in four functionals and with spin–orbit coupling, in PySCF, 2 runs (28 to 29 atoms): 2,866 to 4,608 s each on 16 vCPUs (AMD EPYC).", "ωB97X-D3(BJ) relaxations of a neutral species, with its vibrations, and its single points in four functionals and with spin–orbit coupling, and its ions at that structure, its Hartree–Fock orbitals and its dipole in small fields, in PySCF, 2 runs (1 to 9 atoms): 14 to 333 s each on 4 vCPUs (AMD EPYC).", "ωB97X-D3(BJ) relaxations of a cation, with its vibrations, and its single points in four functionals and with spin–orbit coupling, in PySCF, 2 runs (1 to 9 atoms): 10 to 185 s each on 4 vCPUs (AMD EPYC, Intel Xeon).", "ωB97X-D3(BJ) relaxations of an anion, with its vibrations, and its single points in four functionals and with spin–orbit coupling, in PySCF, 2 runs (1 to 9 atoms): 13 to 236 s each on 4 vCPUs (AMD EPYC).", "ωB97X-D3(BJ) relaxations of a neutral species, with its vibrations, and its single points in four functionals and with spin–orbit coupling, and its ions at that structure, its Hartree–Fock orbitals and its dipole in small fields, in PySCF (20 atoms): 1,659 s on 8 vCPUs (AMD EPYC).", "ωB97X-D3(BJ) relaxations of a cation, with its vibrations, and its single points in four functionals and with spin–orbit coupling, in PySCF (20 atoms): 821 s on 8 vCPUs (AMD EPYC).", "ωB97X-D3(BJ) relaxations of an anion, with its vibrations, and its single points in four functionals and with spin–orbit coupling, in PySCF (20 atoms): 1,435 s on 8 vCPUs (AMD EPYC)."]}